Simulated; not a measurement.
{"formula": "Rb2NaAl6F21", "space_group": "C2", "property": "point defect", "of": {"defect": "F vacancy", "site": ["F", "4c", 0.1402, 0.717, 0.12]}, "method": {"name": "r²SCAN supercell at one k-point, searched from several starting structures in PBEsol, corrected for its size, and set against HSE06's band edges", "program": "VASP 6.6.1, with our DFT code for the band edges and the permittivity, and pydefect 0.10.1 for the correction", "known_error": "Seven anion vacancies' levels were 0.6 eV from measured ones on average; formation energies were 0.5 eV off for Schottky and Frenkel pairs, nearly all in halides, and a like calculation of neutral oxygen vacancies was 0.8 eV off."}, "notes": ["The remaining notes are on the crystal's structure and ground state.", "The gap of a halide in r²SCAN is typically 25 to 35% too narrow, by our tests."], "caution": "Some of these results are doubtful; see the notes after them.", "structure": {"cell": {"a": 12.044, "b": 6.975, "c": 10.149, "beta": 113.2}, "sites": [["Rb", "4c", 0.1368, 0, 0.9067], ["Na", "2a", 0, 0.4787, 0], ["Al", "4c", 0.0635, 0.4651, 0.6909], ["Al", "4c", 0.1867, 0.2154, 0.31], ["Al", "4c", 0.1867, 0.716, 0.307], ["F", "2b", 0, 0.5127, 0.5], ["F", "4c", 0.0347, 0.6489, 0.2861], ["F", "4c", 0.0526, 0.2839, 0.3397], ["F", "4c", 0.1075, 0.2239, 0.1252], ["F", "4c", 0.1231, 0.4222, 0.8757], ["F", "4c", 0.1402, 0.717, 0.12], ["F", "4c", 0.1454, 0.9647, 0.3118], ["F", "4c", 0.1603, 0.2833, 0.6641], ["F", "4c", 0.1754, 0.6495, 0.712], ["F", "4c", 0.2308, 0.4656, 0.3133], ["F", "4c", 0.2305, 0.7045, 0.4989]], "relaxed_in": "r²SCAN", "starting_structure": "a measured one from the Crystallography Open Database"}, "values": {"host_band_gap_eV": 9.56, "stable_charges": [1, 0, -1], "transition_levels": [{"charges": "+1/0", "above_valence_band_eV": 7.28, "below_conduction_band_eV": 2.28}, {"charges": "0/-1", "above_valence_band_eV": 8.39, "below_conduction_band_eV": 1.18}], "formation_energy_with_fermi_level_at_valence_band_top_eV": {"+1": -5.45, "0": 1.83, "-1": 10.22}, "formation_energy_with_fermi_level_in_mid_gap_eV": -0.67, "growth_for_these_energies": {"favours_the_defect": "most", "chemical_potentials_from_elements_at_0_K_eV": {"F": -5.16}, "in_equilibrium_with": ["elemental Al", "solid AlF₃ from the Materials Project"]}, "opposite_growth": {"chemical_potentials_from_elements_at_0_K_eV": {"F": -1.09}, "in_equilibrium_with": ["F₂ gas at 1000 K and 1 bar"], "adds_to_formation_energy_eV": 4.07}, "unpaired_electrons": {"+1": 0, "0": 1, "-1": 0}, "capture_of_a_carrier": {"charge_before": 0, "captures": "hole", "zero_phonon_line_eV": 7.28, "relaxation_energy_eV": 2.45, "mean_phonon_energy_meV": 55, "huang_rhys_factor": 44.7, "classical_barrier_to_nonradiative_capture_eV": 2.38, "emission_peak_if_radiative_eV": 4.83, "emission_width_at_300_K_eV": 0.97}}, "ground_state": {"method": "r²SCAN", "program": "our DFT code", "energy_above_hull_meV_per_atom": 1, "magnetic_order": "none"}, "notes_on_the_results": {"notes": ["By its imaginary polar vibration the perfect crystal would distort at 0 K, and these numbers are for the undistorted form.", "Charges from +1 to −1 were calculated, in a supercell of 90 atoms whose images lie 10.1 Å apart. There, at one mean-value k-point, away from Γ, VASP relaxed seven defect structures with PBEsol, and then, with r²SCAN, the best at each charge that the defect held. A relaxation stops, often at its first step in the second functional, once it is predicted to gain under 4 meV more in the first or 8 meV in the second, and that gain is counted. One that runs out of steps may have up to 50 meV left. The size correction (after Kumagai and Oba) uses a static permittivity taken as 4.8 to 11.6 by axis. In our DFT code's perturbation theory with r²SCAN a polar vibration is imaginary, at 26i cm⁻¹, so the crystal has no static permittivity of its own, and that vibration is taken as real and very soft. Of three sites it is on the one that is lowest at a charge of +1, by 0.36 and 0.49 eV in PBEsol. Its other charges were started only there, and on another site its levels may differ. Of the eleven sites that F has, only three were calculated.", "Aligned by the mean electrostatic potential, HSE06's valence-band top lies 1.14 eV below r²SCAN's, and its conduction-band bottom 0.19 eV above r²SCAN's, whose gap is 8.24 eV with the supercell's settings. Unless it is said below, a deep level stays put while those edges move, so its depth changes by that edge's shift.", "At a charge of +1, its nearest Al (at first 1.75 Å away) moves about 0.3 Å outwards. At a charge of 0, with one unpaired electron and 44% of the atoms' spin on one Al, its nearest Al (at first 1.75 Å away) moves by under 0.05 Å on average. At a charge of −1, its nearest Al (at first 1.75 Å away) moves about 0.35 Å inwards.", "These energies put the crystal 1 meV per atom above its competing phases of other formulas, which is within the functional's error, so it is taken as level with them, which narrows the chemical potentials' range or fixes them.", "At a charge of 0 the defect can capture a hole from the valence-band top, which frees 7.28 eV. The atoms then move, by 5.6 amu^½ Å in mass-weighted distance, and give 2.45 eV to phonons, so the emission peaks at 4.83 eV. Of that relaxation, 0.71 eV is the correction for the cell's size, mostly for the ions' polarisation beyond it. The motion and its forces are only those within the cell. By the forces that set off that motion, the phonons' mean energy is 55 meV, and so the Huang–Rhys factor is 45. That makes the band 0.86 eV wide at half its height in the cold, and 0.97 eV at 300 K. The two states' parabolas cross 2.4 eV up, which is the classical barrier to capture without light. Any error in HSE06's gap passes into these energies. Stiff modes rule the phonons' mean energy, so the Huang–Rhys factor is a lower bound. The hole is taken from its band's edge, though by this method it first traps itself in this crystal, by 1.97 eV, which would lower the zero-phonon line by as much. In our tests in GaN, this method's emission peaks were 0.15 to 0.9 eV too low.", "F₂ is taken as no richer than at 1000 K and 1 bar, and all else is at 0 K. With the Fermi level less than 5.45 eV above the valence-band top its energy is below zero, so it would form until it had pushed the Fermi level back.", "HSE06 often makes so wide a gap too narrow, by a few tenths of an eV or, in the widest, by over 2 eV, so levels may lie further from one edge or both than is given, and one just inside the true gap may be missed. The edges' error also passes into the formation energies of charged states, and of those with a shallow or localised carrier."]}, "run_times": {"this_property": ["Our DFT code, r²SCAN single point (30 atoms, 24 k-points): 17 s on 4 vCPUs (Intel Xeon).", "Our DFT code, HSE06 single point with band energies (30 atoms, 15 k-points, bands at 1 k-point): 96 s on 16 vCPUs (AMD EPYC).", "Our DFT code, r²SCAN single point with band energies (30 atoms, 63 k-points, bands at 4 k-points): 12 s on 16 vCPUs (AMD EPYC).", "Our DFT code, r²SCAN DFPT Γ-point phonons, permittivity and Born charges with their ground state (30 atoms, 24 k-points, further k-points of its own for the field's response): 72 s on 16 vCPUs (AMD EPYC).", "pydefect, finite-size charge corrections, 8 runs: 2 to 4 s each on 4 vCPUs, summing to 24 s.", "Its runs, timed or not, include those on the perfect crystal, and any on an element, but not those behind its hull of competing phases."]}}